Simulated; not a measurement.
{"material": "amorphous SiO₂/largely crystalline HfO₂ with an oxide layer of 75% Y and 25% Mg", "family": "dipole layers between amorphous silica and largely crystalline hafnia", "design": {"dopant": "Mg", "codopant": "Y", "share": 75}, "added_cations_1e14_per_cm2": {"Mg": 1.81, "Y": 5.44}, "method": "Learned potentials made this structure. NEP89 quenched the two films, and PET-MAD relaxed them, and then, with every mass set to 25 u, melted the middle of the stack at 5000 K, held it at 3200 K for 4.5 ps, cooled it to 1400 K in 9 ps and then to 100 K, and relaxed it. r²SCAN at 500 eV (PAW, Γ point, dipole correction) then relaxed it for up to 12 steps, towards 0.12 eV/Å. Atoms tagged 0 stayed where the potentials put them, and those tagged 2 moved as one body. The undoped stacks' and crystalline oxides' values were calculated beforehand in the DFT code, with the same PAW files. A threshold shift is the vacuum step of a blank, which is the same stack with a layer of HfO₂, less this stack's.", "check_against_measurements": "This method missed its check: for six elements, differences between mean shifts were 0.32 V off, where 0.25 was allowed and predicting no change gives 0.44. That supports a large change's direction, and not its size. The other quantities are unchecked. Measured with Y alone, in other stacks: −0.14 V for 0.1 nm of its oxide, and −0.22 V for 0.7 nm (Zheng et al., IEEE Transactions on Electron Devices, 2022).", "limits": "There is no silicon channel, gate metal or fixed charge, and the layer was put at the interface by hand. The potentials have no explicit long-range electrostatics. PET-MAD's energies favour large dipoles more than r²SCAN's do, so it probably exaggerates differences between layers. The slab's free faces can set its gap. The melt's height is fixed by an assumed volume for each oxide, which the added thickness mostly repeats.", "note": "This is one small glass. Its step scatters from glass to glass by 0.6 to 1.2 V, depending on the layer, so only the mean of many is a prediction. A state's shares are as the DFT code divides it among the atoms, and another division would give other shares.", "zero_of_the_shifts": "The blank only adds HfO₂ to HfO₂, which should shift nothing, yet its vacuum step lies 0.26 ± 0.05 V from that of the stack with no layer, for an unknown cause. So the zero of these shifts is unsure by about that much, and those from the blank were mostly more negative than the measured ones.", "threshold_shift_of_all_cells_V": {"mean": -0.417, "standard_error": 0.074, "cells": 127, "mean_from_the_stack_with_no_layer": -0.151}, "r2SCAN": {"vacuum_step_hafnia_less_silica_eV": -0.441, "slab_gap_eV": 4.429, "highest_filled_state_shares": {"O": 0.94, "Si": 0.02, "Hf": 0.0, "Y": 0.02, "Mg": 0.01}, "lowest_empty_state_shares": {"O": 0.42, "Si": 0.01, "Hf": 0.55, "Y": 0.02, "Mg": 0.0}, "threshold_shift_V": -0.942, "largest_force_left_eV_per_angstrom": 0.107, "dopants": {"Mg": {"effective_coordination_number": 4.32, "oxygen_bond_angstrom": 1.999, "share_of_its_oxygens_on_Si": 0.67, "share_of_its_oxygens_on_Hf": 0.33}, "Y": {"effective_coordination_number": 5.35, "oxygen_bond_angstrom": 2.271, "share_of_its_oxygens_on_Si": 0.57, "share_of_its_oxygens_on_Hf": 0.43}}, "Si_O_Si_bridges": 41, "oxygens_on_one_Si": 14, "O_O_bonds": 0}, "structure_from_the_learned_potentials": {"cell_angstrom": [10.5, 10.5, 29.0], "elements": "O O O O O O O O Si O Si O O O Si O Si O O Si O Si O O Si Si Si O O O Si O O O Si O Si O O O Si O O O O O O O O Si Si Si Si O Si O O O O Si O O Si O Si O Si O O O Si Si Hf O O Hf Hf O O O O Hf O O O O O Hf O Hf O O O O Hf O O Hf O Hf O Hf O O O O O O Hf O O O O Hf Hf Hf O Hf O O Hf O O O Hf O Hf O O O Hf Hf O O Hf O Hf O O O Hf O Hf O O Y O O Mg Y O Y Y O O O O O O Y Y O Mg", "tags": "0010101011011011001010000001111001010101011010001010001011110011101010112121222212122121111211212112121222112222121121221121221221221121111212111111111111111111111", "positions_angstrom": [[5.346, 7.885, 5.608], [6.791, 5.822, 6.008], [8.37, 10.021, 10.284], [0.037, 2.566, 6.824], [6.091, 6.077, 12.349], [3.437, 4.273, 8.242], [8.536, 5.074, 12.52], [1.665, 0.792, 5.855], [4.161, 8.804, 15.479], [7.115, 1.837, 10.266], [1.586, 2.216, 6.618], [7.373, 5.083, 10.12], [1.868, 8.756, 11.6], [2.336, 8.826, 7.354], [8.24, 0.963, 9.519], [1.602, 3.262, 10.024], [7.77, 0.373, 6.456], [4.191, 5.452, 5.984], [6.472, 3.542, 12.103], [1.474, 7.513, 7.83], [5.38, 1.218, 12.094], [8.383, 5.905, 6.278], [7.542, 0.557, 8.052], [5.347, 9.317, 7.804], [9.937, 8.491, 6.068], [5.214, 8.133, 8.918], [2.143, 9.734, 5.993], [0.004, 3.328, 12.031], [8.61, 7.872, 11.86], [3.999, 8.346, 9.975], [1.634, 10.171, 12.396], [5.153, 6.782, 8.003], [8.458, 3.424, 8.143], [3.334, 2.95, 12.581], [2.932, 2.97, 9.057], [3.157, 0.342, 12.028], [5.375, 6.476, 6.406], [8.692, 9.448, 14.2], [8.534, 5.994, 7.903], [2.971, 6.348, 11.414], [9.028, 3.075, 6.645], [7.958, 1.361, 12.765], [9.901, 4.518, 9.825], [8.937, 9.77, 6.157], [0.404, 5.276, 13.728], [9.098, 7.178, 5.531], [3.725, 9.862, 5.552], [1.899, 6.135, 7.05], [9.678, 1.799, 9.766], [8.52, 4.809, 9.013], [7.578, 8.786, 10.94], [2.922, 4.879, 6.812], [5.168, 9.394, 6.175], [10.449, 7.977, 7.522], [7.94, 8.299, 13.33], [0.84, 8.941, 5.288], [6.574, 8.159, 9.843], [0.429, 0.615, 11.962], [4.491, 10.386, 15.788], [0.003, 3.093, 10.374], [6.382, 10.398, 5.742], [2.355, 1.893, 8.004], [2.625, 7.683, 10.645], [3.955, 2.249, 10.088], [6.84, 1.994, 11.863], [8.192, 1.866, 5.948], [3.873, 1.8, 11.675], [2.261, 3.598, 6.02], [1.644, 7.318, 9.399], [8.988, 4.465, 5.793], [9.74, 4.249, 13.208], [7.091, 5.005, 11.748], [3.97, 2.474, 23.286], [3.984, 0.794, 19.463], [2.68, 4.227, 23.656], [5.608, 7.763, 18.19], [1.304, 4.226, 22.186], [0.182, 9.477, 21.89], [7.962, 5.97, 21.696], [7.956, 9.471, 21.695], [9.04, 1.01, 19.163], [3.966, 9.474, 23.287], [7.611, 6.879, 17.523], [5.435, 5.975, 21.889], [5.12, 7.724, 23.708], [6.67, 4.265, 20.115], [2.708, 9.475, 21.704], [5.419, 3.961, 17.597], [10.285, 4.896, 16.635], [0.296, 4.406, 18.488], [6.443, 2.105, 17.895], [7.926, 7.723, 23.648], [6.724, 0.762, 20.122], [3.935, 2.437, 17.452], [1.303, 7.727, 22.188], [1.578, 7.828, 20.063], [2.675, 0.725, 23.658], [2.966, 9.446, 19.606], [9.265, 3.869, 19.597], [3.972, 5.974, 23.284], [9.856, 6.265, 19.137], [6.555, 4.226, 22.181], [4.892, 5.876, 18.178], [10.367, 7.727, 23.712], [5.122, 4.225, 23.709], [2.678, 7.727, 23.66], [10.197, 0.233, 16.314], [1.653, 4.295, 20.05], [9.215, 9.474, 23.279], [2.712, 5.978, 21.703], [0.184, 2.477, 21.89], [5.431, 9.477, 21.891], [1.11, 2.489, 18.155], [9.216, 2.476, 23.28], [4.993, 0.69, 17.614], [0.241, 0.615, 18.222], [5.118, 0.726, 23.711], [2.802, 2.444, 19.453], [7.925, 0.727, 23.644], [10.365, 0.726, 23.708], [0.511, 7.7, 18.368], [4.138, 7.656, 19.811], [7.928, 4.228, 23.657], [7.533, 4.317, 17.859], [6.548, 0.726, 22.179], [7.958, 2.484, 21.696], [7.89, 9.721, 19.578], [0.187, 5.978, 21.895], [10.369, 4.224, 23.71], [1.486, 0.656, 20.025], [1.301, 0.726, 22.186], [9.216, 5.974, 23.282], [4.314, 9.312, 18.088], [6.982, 7.734, 19.911], [6.55, 7.726, 22.178], [4.086, 3.992, 19.47], [3.238, 5.839, 19.594], [9.526, 9.079, 18.568], [4.459, 8.485, 13.905], [2.71, 2.472, 21.704], [7.929, 5.778, 19.362], [5.432, 2.477, 21.891], [7.691, 2.575, 19.489], [6.87, 9.627, 17.819], [2.695, 8.18, 15.823], [8.47, 8.708, 16.358], [1.864, 6.011, 18.002], [3.142, 5.508, 14.395], [4.896, 9.839, 12.662], [5.179, 6.282, 14.302], [9.209, 3.342, 14.425], [1.476, 6.138, 15.61], [8.16, 5.038, 15.887], [5.281, 7.778, 16.151], [7.63, 7.199, 14.503], [0.034, 7.787, 16.337], [6.72, 9.11, 12.373], [5.93, 4.646, 15.77], [1.593, 9.534, 17.996], [2.261, 4.758, 12.559], [9.769, 0.936, 13.807], [1.364, 10.046, 13.988], [1.195, 9.424, 15.795]]}, "structure_after_r2SCAN": {"cell_angstrom": [10.5, 10.5, 29.0], "elements": "O O O O O O O O Si O Si O O O Si O Si O O Si O Si O O Si Si Si O O O Si O O O Si O Si O O O Si O O O O O O O O Si Si Si Si O Si O O O O Si O O Si O Si O Si O O O Si Si Hf O O Hf Hf O O O O Hf O O O O O Hf O Hf O O O O Hf O O Hf O Hf O Hf O O O O O O Hf O O O O Hf Hf Hf O Hf O O Hf O O O Hf O Hf O O O Hf Hf O O Hf O Hf O O O Hf O Hf O O Y O O Mg Y O Y Y O O O O O O Y Y O Mg", "tags": "0010101011011011001010000001111001010101011010001010001011110011101010112121222212122121111211212112121222112222121121221121221221221121111212111111111111111111111", "positions_angstrom": [[5.346, 7.885, 5.608], [6.791, 5.822, 6.008], [8.524, 9.967, 10.13], [0.037, 2.566, 6.824], [6.059, 6.074, 12.16], [3.437, 4.273, 8.242], [8.443, 4.966, 12.476], [1.665, 0.792, 5.855], [4.171, 8.94, 15.04], [7.218, 1.79, 10.26], [1.586, 2.216, 6.618], [7.337, 5.023, 10.061], [1.886, 8.638, 11.619], [2.336, 8.826, 7.354], [8.316, 0.938, 9.466], [1.617, 3.28, 10.022], [7.77, 0.373, 6.456], [4.191, 5.452, 5.984], [6.352, 3.482, 11.997], [1.474, 7.513, 7.83], [5.38, 1.105, 11.944], [8.383, 5.905, 6.278], [7.542, 0.557, 8.052], [5.347, 9.317, 7.804], [9.937, 8.491, 6.068], [5.214, 8.133, 8.918], [2.143, 9.734, 5.993], [-0.07, 3.168, 11.936], [8.71, 7.772, 11.619], [4.088, 8.379, 10.081], [1.656, 10.166, 12.183], [5.153, 6.782, 8.003], [8.458, 3.424, 8.143], [3.278, 2.768, 12.577], [2.932, 2.97, 9.057], [3.14, 0.265, 11.638], [5.375, 6.476, 6.406], [8.856, 9.438, 13.866], [8.534, 5.994, 7.903], [3.082, 6.249, 11.313], [9.028, 3.075, 6.645], [7.92, 1.387, 12.781], [9.908, 4.508, 9.813], [8.937, 9.77, 6.157], [0.405, 5.285, 13.386], [9.098, 7.178, 5.531], [3.725, 9.862, 5.552], [1.899, 6.135, 7.05], [9.749, 1.776, 9.604], [8.52, 4.809, 9.013], [7.709, 8.73, 10.736], [2.922, 4.879, 6.812], [5.168, 9.394, 6.175], [10.449, 7.977, 7.522], [8.059, 8.285, 13.07], [0.84, 8.941, 5.288], [6.652, 8.136, 9.686], [0.402, 0.494, 11.675], [4.467, 10.517, 15.353], [0.007, 3.052, 10.288], [6.382, 10.398, 5.742], [2.355, 1.893, 8.004], [2.672, 7.617, 10.653], [4.01, 2.313, 10.046], [6.816, 1.941, 11.828], [8.192, 1.866, 5.948], [3.885, 1.728, 11.584], [2.261, 3.598, 6.02], [1.717, 7.314, 9.382], [8.988, 4.465, 5.793], [9.742, 4.198, 13.058], [7.016, 4.93, 11.666], [3.983, 2.628, 22.828], [3.982, 0.94, 19.007], [2.694, 4.381, 23.198], [5.609, 7.898, 17.766], [1.317, 4.38, 21.728], [0.195, 9.63, 21.431], [7.975, 6.123, 21.237], [7.969, 9.625, 21.236], [9.025, 1.164, 18.718], [3.98, 9.628, 22.828], [7.602, 7.004, 17.131], [5.448, 6.129, 21.43], [5.134, 7.878, 23.249], [6.648, 4.408, 19.661], [2.721, 9.628, 21.245], [5.4, 4.088, 17.201], [10.25, 5.102, 16.241], [0.292, 4.552, 18.062], [6.438, 2.24, 17.444], [7.939, 7.877, 23.189], [6.708, 0.915, 19.662], [3.923, 2.572, 17.022], [1.316, 7.881, 21.73], [1.617, 7.958, 19.619], [2.688, 0.878, 23.199], [2.989, 9.592, 19.16], [9.252, 4.03, 19.148], [3.985, 6.128, 22.826], [9.856, 6.417, 18.739], [6.568, 4.38, 21.723], [4.839, 6.033, 17.694], [10.38, 7.881, 23.253], [5.136, 4.379, 23.25], [2.691, 7.881, 23.201], [10.207, 0.366, 15.919], [1.66, 4.445, 19.595], [9.228, 9.628, 22.82], [2.725, 6.132, 21.244], [0.198, 2.631, 21.432], [5.444, 9.63, 21.433], [1.092, 2.639, 17.704], [9.23, 2.629, 22.821], [4.998, 0.82, 17.161], [0.236, 0.764, 17.819], [5.131, 0.88, 23.252], [2.807, 2.591, 18.984], [7.938, 0.881, 23.185], [10.378, 0.879, 23.249], [0.5, 7.838, 17.975], [4.158, 7.8, 19.376], [7.941, 4.382, 23.198], [7.514, 4.445, 17.439], [6.561, 0.88, 21.72], [7.972, 2.637, 21.237], [7.877, 9.883, 19.137], [0.2, 6.131, 21.436], [10.382, 4.378, 23.251], [1.491, 0.812, 19.571], [1.315, 0.88, 21.728], [9.23, 6.127, 22.823], [4.326, 9.45, 17.649], [6.975, 7.891, 19.477], [6.564, 7.88, 21.719], [4.081, 4.145, 19.022], [3.232, 6.001, 19.144], [9.539, 9.236, 18.171], [4.409, 8.53, 13.477], [2.723, 2.626, 21.246], [7.936, 5.918, 18.941], [5.445, 2.63, 21.432], [7.687, 2.723, 19.033], [6.878, 9.774, 17.377], [2.74, 8.253, 15.427], [8.489, 8.816, 15.999], [1.845, 6.157, 17.568], [3.103, 5.463, 14.161], [4.891, 9.622, 12.039], [5.069, 6.359, 14.036], [9.312, 3.319, 14.314], [1.436, 6.278, 15.241], [8.126, 5.185, 15.496], [5.339, 7.965, 15.717], [7.713, 7.228, 14.244], [0.057, 7.94, 15.963], [6.839, 9.085, 12.132], [5.905, 4.764, 15.378], [1.605, 9.679, 17.572], [2.286, 4.623, 12.382], [9.862, 0.993, 13.623], [1.489, 10.268, 13.776], [1.271, 9.544, 15.51]]}, "run_times": ["melt and quench of 2 cells with the learned potential PET-MAD, 64 runs (163 atoms): 2,088 to 6,359 s each on 4 vCPUs (AMD EPYC, Intel Xeon).", "r²SCAN relaxation, 127 runs (163 atoms): 118 to 863 s each on 16 vCPUs (AMD EPYC, Intel Xeon).", "HSE06 single point, 4 runs (163 atoms): 732 to 803 s each on 16 vCPUs (AMD EPYC, Intel Xeon)."]}